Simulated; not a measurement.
{"formula": "Mg2Ge", "space_group": "Fm-3m", "property": "the formation energy and the cohesive energy", "method": {"name": "the RPA on formation and cohesion, starting from the crystal as relaxed in r²SCAN", "program": "VASP 6.6.1", "as_run": ["VASP calculated the energy by the RPA, with exact exchange, on r²SCAN's orbitals, for the structure that r²SCAN relaxed, and moved no atom."], "by_quantity": ["formation energy, cohesive energy: RPA"], "in_general": "Exact exchange plus correlation in the random-phase approximation (RPA), on r²SCAN's orbitals, for the relaxed crystal, its elements and most free atoms, without vibrations. It takes metals and magnets. In our tests it missed 41 measured formation enthalpies by 0.05 eV per atom on average, and r²SCAN by 0.07. Twelve light insulators' cohesive energies were 0.1 to 0.4 eV per atom below the measurements in Goldzak et al. (2022). VASP gives the exchange and correlation energies. In a second check, our DFT code repeats them for the crystal and most elements, but no free atom. Our own scripts combine and extrapolate runs with several cutoffs, k-meshes, boxes and frozen cores.", "caveats": ["The error is judged from the changes with the k-mesh and from tests against a second program. The cohesive energy's error also has an allowance for the free atoms, which is largest, and partly a guess, for an open d shell. Both errors leave out the RPA's own error.", "The RPA's orbitals, r²SCAN's and not PBEsol's, were chosen here partly because they matched measured energies and volumes slightly better, in tests that may have included this crystal."]}, "notes": ["VASP calculated the energy by the RPA, with exact exchange, on r²SCAN's orbitals, for the structure that r²SCAN relaxed, and moved no atom.", "The error is judged from the changes with the k-mesh and from tests against a second program. The cohesive energy's error also has an allowance for the free atoms, which is largest, and partly a guess, for an open d shell. Both errors leave out the RPA's own error. Between two forms of one formula the elements cancel, which usually leaves an error of 0.01 to 0.025 eV per atom. The calculations went as far as 216 k-points for Mg₂Ge."], "structure": {"cell": {"a": 6.367}, "sites": [["Mg", "8c", 0.25, 0.25, 0.25], ["Ge", "4a", 0, 0, 0]], "relaxed_in": "r²SCAN", "starting_structure": "a measured one from the Crystallography Open Database"}, "values": {"formation_energy_by_the_RPA_in_eV_per_atom": -0.38, "cohesive_energy_by_the_RPA_in_eV_per_atom": 2.58}, "notes_on_the_results": {"notes": ["Formation energy by the RPA: −0.38 ± 0.03 eV per atom, from hcp Mg (space group P6_3/mmc) and Ge (space group Fd-3m), whose energies were found beforehand. Solid Mg and Ge are as r²SCAN+rVV10 relaxed them.", "r²SCAN itself gives a formation energy of −0.351 eV per atom.", "Cohesive energy by the RPA: 2.58 ± 0.05 eV per atom, from free atoms, without zero-point motion. For comparison, it gives 1.37 for hcp Mg and 3.87 for Ge, in eV per atom.", "r²SCAN itself gives a cohesive energy of 2.79 eV per atom. On the same structure as the RPA, exact exchange alone gives 1.5 eV per atom."], "on_the_method": {"uncertainty_of_the_calculation": {"formation energy": "0.03 eV per atom", "cohesive energy": "0.05 eV per atom"}}}, "run_times": {"this_calculation": ["Choice of k-meshes: 1 s on 4 vCPUs (AMD EPYC).", "VASP, r²SCAN ground state (3 atoms, 18×18×18 k-mesh): 88 s on 16 vCPUs (AMD EPYC).", "VASP, RPA@r²SCAN total energy with its ground state (3 atoms, 3×3×3 k-mesh, 540 eV cutoff, all bands, 360 eV response cutoff): 8.9 min on 32 vCPUs (Intel Xeon).", "VASP, EXX@r²SCAN energy with its ground state, 2 runs (3 atoms, 3×3×3 k-mesh): 14 to 15 s each on 16 vCPUs (AMD EPYC).", "VASP, RPA@r²SCAN total energy at reduced cutoffs with its ground state, 2 runs (3 atoms, 400 eV cutoff, bands to 181 eV, 123 eV response cutoff): 28 s (3×3×3 k-mesh) and 84 s (4×4×4 k-mesh) on 16 vCPUs (AMD EPYC).", "VASP, RPA@r²SCAN total energy at reduced cutoffs with its ground state (3 atoms, 6×6×6 k-mesh, 400 eV cutoff, bands to 181 eV, 123 eV response cutoff): 4.6 min on 32 vCPUs (AMD EPYC).", "Together these used 8.2 vCPU-hours."]}}